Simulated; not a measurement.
{"formula": "SnMo6Se8", "space_group": "R-3", "property": "surface energy and work function", "of": {"face": "(1 0 -1 1)", "termination": "half a plane of Sn, with Se at 0.83 Å beneath it as cut"}, "method": {"name": "r²SCAN on a slab", "program": "dft", "known_error": "In our r²SCAN tests, work functions were 0.2 eV too low on average and up to 0.7 (37 faces of 16 crystals), and five elements' mean surface energies within 21% of measurement; compounds' are untested."}, "notes": ["The surface stress is rough: in our test on one face of a metal, it went from 0.8 to 1.9 N/m with the mesh and the thickness.", "The cut leaves half of one plane on each side, and a face that ends in a whole plane can have very different values.", "The cut breaks 8.6 Sn–Se (2.87 to 3.22 Å) and 4.3 Mo–Se (2.76 Å) bonds per nm², for the two new faces together.", "The slab is bare and stoichiometric. A learned potential (PET-OMat) chose its cut and starting positions, from which r²SCAN relaxed it, with its middle held. A reconstruction may have been missed, and no other thickness was tried.", "The values leave out spin–orbit coupling."], "caution": "Some of these results are doubtful; see the notes after them.", "structure": {"cell": {"a": 9.626, "c": 11.942}, "sites": [["Sn", "3a", 0, 0, 0], ["Mo", "18f", 0.0144, 0.1664, 0.4074], ["Se", "6c", 0, 0, 0.2406], ["Se", "18f", 0.0031, 0.3725, 0.2512]], "relaxed_in": "r²SCAN", "starting_structure": "a calculated one from the Materials Project", "slab": {"atoms": 60, "thickness_A": 13.7, "surface_cell": {"a": 6.84, "b": 13.67, "gamma": 89.5}}}, "values": {"surface_energy_J_per_m2": 0.31, "work_function_eV": 4.72, "tensile_surface_stress_averaged_over_directions_N_per_m": 0.4, "outer_atoms_move_out_from_slab_middle_A": {"Sn": -0.5}}, "ground_state": {"method": "r²SCAN", "program": "dft", "energy_above_hull_meV_per_atom": 28, "magnetic_order": "none"}, "notes_on_the_results": {"notes": ["The atoms of so soft a crystal can stay where the learned potential left them, with forces under the limit, so the outer atoms' moves are unsure.", "Another cut of this face gives 0.33 J/m², as the mean of its two sides.", "The remaining notes are on the crystal's structure and ground state.", "The ground state's Fermi level lies about 0.3 eV below a gap of about 0.9 eV, with 2 holes between them for every 15 atoms."]}, "run_times": {"this_property": ["The learned potential PET-OMat, first guess at the structure, which DFT may not use (15 atoms): 9 s on 4 vCPUs (Intel Xeon).", "The learned potential PET-OMat, screening and relaxations of candidate slabs, 3 runs (at most 112 atoms): from 86 s (1 face) to 5.1 min (15 faces) on 16 vCPUs (AMD EPYC), summing to 8.4 min.", "r²SCAN relaxation in a fixed cell, 4 runs (cell with vacuum): from 85 s (30 atoms, 36 k-points, 7 steps) to 2.4 min (60 atoms, 18 k-points, 7 steps) on 16 vCPUs (AMD EPYC), summing to 7.3 min.", "r²SCAN single point, 8 runs: from 56 s (15 atoms, 672 k-points) to 2.1 min (60 atoms, 32 k-points, cell with vacuum) on 16 vCPUs (AMD EPYC), summing to 11 min.", "Together these used 7.1 vCPU-hours.", "These runs were for 4 cuts of its faces together."]}}